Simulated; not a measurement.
{"title": "CF₄ breaking its C–F bond, on bare IrO₂(110)", "sort": "an etchant's dissociation", "process": "chemical etching, by neutral molecules or atoms in a vacuum, with no ions, light or solvent", "equation": "the surface + CF₄(g) → CF₃ (on 1 Ir and 1 O) + F (on 1 Ir)", "notation": "A star marks an atom that is bound to the rest of the solid, a dot a dangling bond, and (g) one molecule or atom in the gas.", "surface": "bare IrO₂(110).", "molecules": ["CF₄, carbon tetrafluoride"], "series": [{"series": "A molecule breaks one of its bonds on a bare surface (the surface: bare IrO₂(110))", "what_changes": "the etchant", "here": "CF₄"}, {"series": "A molecule breaks one of its bonds on a bare surface (the etchant: CF₄)", "what_changes": "the surface and its site", "here": "bare IrO₂(110)"}], "method": {"slab": "The slab was cut from the bulk crystal, with 3 trilayers. The lowest is held at the bulk's places. For this record DFT relaxed all but the 36 held atoms of the slab's 108 (Ir₃₆O₇₂), in a periodic cell of 11.40 by 11.40 Å at 113° (1.20 nm²) that is 25 Å high.", "dft": "Plane-wave PAW DFT, with a cutoff of 570 eV (around which the plane waves fade out), a 3×3 mesh of k-points centred on Γ, Gaussian smearing of 0.2 eV and a dipole correction. Each gas is one molecule in a box, at the same cutoff. Structures were converged on r²SCAN+rVV10's own forces, to 0.03 eV/Å unless a doubt says otherwise, by our optimiser, in which a learned potential only chooses the next point. Each energy is then a single point with a search for lower electronic states, magnetic ones included. The values in rev-vdW-DF2 and RPBE are such single points on r²SCAN+rVV10's structures, and not those methods' own minima or saddles. RPBE has no dispersion term, so can put a state that dispersion binds, as it does a large adsorbed molecule, far too high.", "search": "Paths were searched with the potential PET-MAD (PET-MAD-S 1.6, learned from r²SCAN without spin), with D3(BJ) added. From 4 choices of reacting atoms it relaxed 106 poses with the bonds half made, tried to climb from 16 of them to saddles, and drove the bonds from 10 other starts, and found 9 paths, repeats included. The choices were of these sorts: with only F drawn to Ir; with F drawn to Ir and C to O; with F drawn to Ir and C to Ir. 3 of the lowest paths were then tried in DFT. The record gives one that runs downhill from the gas if there is one, and otherwise the lowest, preferring those without side reactions. Each saddle has a negative curvature in DFT, and was followed down on both sides. A lower path, or another reaction altogether, may exist. Any barrier between the gas and the path's start wasn't searched for in DFT. Beside those counts, a second search from 40 new starts, with another learned potential, offered DFT no further path. The lowest product was sought from poses of the whole gas, and then by 379 relaxations in another learned potential, with the fragments set down at random sites or as in like cases' products. DFT relaxed 3 of the forms that those searches gave. The times that are listed leave out those searches' runs on the potentials.", "zero_point_terms": "They are harmonic, from the vibrations of 14 atoms at and around the reacting bonds, with all the others held.", "warnings": "The optimiser's points go through the program's interface for dynamics, which can warn of a trajectory's energy whenever the search jumps to an unrelated structure. A real change of electronic state at a given structure shows against its single point, and is then listed as a doubt."}, "known_errors": ["This sort of step hasn't been checked against measurements. Where 17 saddles from the same search were set against experiments, mostly for small molecules on silicon and metals, r²SCAN+rVV10's energy from the gas was off by 0.38 eV on average (70% of their mean size), and too low in 16. In a related check of 14 measured bonds of H, O, Cl and I atoms to metals, r²SCAN+rVV10 overbound by a mean 12% (28% in the four with a halogen), where RPBE erred by 5%.", "In a random 44 steps with a whole barrier, a harder search from another seed moved that by a mean 0.04 eV (3%), and lowered no highest saddle by over 0.05 eV, but in two it found only a barrier 0.3 or 0.5 eV (5 or 48%) higher. Of eight with a partial or stray path, it lowered one by 1.05 eV (75% of those barriers' mean). Of 11 with no barrier, it gave a saddle in one. ", "Energies are electronic ones, extrapolated to no smearing, with no zero-point, thermal or entropy terms and no spin–orbit coupling. They hold for this slab and coverage, and the slab's size wasn't varied for this case."], "doubts": ["Some of these results are doubtful; see the notes after them."], "reacting_bonds": {"mechanism_searched": "One C–F bond parts. The halves were drawn towards open atoms of the surface, but are free to end anywhere, or to part further.", "site_and_mechanism": "with F drawn to Ir and C to O", "bonds_to_break": ["F110–C109"], "pairs_that_the_search_drew_together": ["Ir79–F110", "O107–C109"]}, "outcome": "One saddle was found on the path. The lowest product found with no other bond of the gas parted is another form of CF₃ (on 1 Ir and 1 O) + F (on 1 Ir).", "values": [{"quantity": "barrier", "definition": "The energy of the saddle less that of the adsorbed complex. The path itself starts 0.06 eV above the latter, and no barrier between those two was calculated.", "eV": {"r²SCAN+rVV10": 1.63, "rev-vdW-DF2": 1.36, "RPBE": 1.37}, "agreement": "The slab's 2 methods with dispersion span 0.27 eV, or 17% of r²SCAN+rVV10's value.", "zero_point_term_to_add_eV": {"r²SCAN+rVV10": -0.04}}, {"quantity": "saddle's energy from the gas", "definition": "The energy of the saddle less that of the reactants apart. It's negative where the saddle lies below the gas's level.", "eV": {"r²SCAN+rVV10": 1.01, "rev-vdW-DF2": 1.04, "RPBE": 1.71}, "agreement": "The slab's 2 methods with dispersion agree on the sign, and span 0.03 eV, or 3% of r²SCAN+rVV10's value. RPBE, without dispersion, has the same sign as r²SCAN+rVV10.", "zero_point_term_to_add_eV": {"r²SCAN+rVV10": -0.01}}, {"quantity": "reverse barrier", "definition": "The energy of the saddle less that of the path's end.", "eV": {"r²SCAN+rVV10": 3.42, "rev-vdW-DF2": 2.89, "RPBE": 2.67}, "agreement": "The slab's 2 methods with dispersion span 0.53 eV, or 15% of r²SCAN+rVV10's value.", "zero_point_term_to_add_eV": {"r²SCAN+rVV10": -0.04}}, {"quantity": "largest rise", "definition": "Each method's own largest rise from one state to a later one, between the reactants and the products, among the states that it calculated. In r²SCAN+rVV10 it's from the adsorbed complex to the saddle.", "eV": {"r²SCAN+rVV10": 1.63, "rev-vdW-DF2": 1.36, "RPBE": 1.71}, "agreement": "The slab's 2 methods with dispersion span 0.27 eV, or 17% of r²SCAN+rVV10's value.", "zero_point_term_to_add_eV": {"r²SCAN+rVV10": -0.04}}, {"quantity": "adsorption energy", "definition": "The energy of the adsorbed complex less that of the reactants apart. It's negative where the gas binds, before it reacts. Only places near the reacting sites were searched.", "eV": {"r²SCAN+rVV10": -0.62, "rev-vdW-DF2": -0.33, "RPBE": 0.33}, "agreement": "The slab's 2 methods with dispersion agree on the sign, and span 0.29 eV, or 47% of r²SCAN+rVV10's value. RPBE, without dispersion, has the opposite sign to r²SCAN+rVV10.", "zero_point_term_to_add_eV": {"r²SCAN+rVV10": 0.03}}, {"quantity": "reaction energy", "definition": "The energy of the path's end less that of the reactants apart. It's negative where the step releases energy. The product is the minimum in which this path ends, and may not be the lowest.", "eV": {"r²SCAN+rVV10": -2.41, "rev-vdW-DF2": -1.85, "RPBE": -0.97}, "agreement": "The slab's 2 methods with dispersion agree on the sign, and span 0.56 eV, or 23% of r²SCAN+rVV10's value. RPBE, without dispersion, has the same sign as r²SCAN+rVV10.", "zero_point_term_to_add_eV": {"r²SCAN+rVV10": 0.03}}, {"quantity": "reaction energy to the lowest product found", "definition": "The energy of the same bond's splitting, to the lowest product of a separate search over sites and conformers, which a learned potential proposed and DFT relaxed. No path to that product was calculated. This case's series take this value. In it C109 is bonded to O103, F111, F112 and F113; F110 is bonded to Ir79.", "eV": {"r²SCAN+rVV10": -2.52, "rev-vdW-DF2": -2.01, "RPBE": -1.09}, "agreement": "The slab's 2 methods with dispersion agree on the sign, and span 0.51 eV, or 20% of r²SCAN+rVV10's value. RPBE, without dispersion, has the same sign as r²SCAN+rVV10."}], "rate_constants": {"about": "log₁₀ of rates in s⁻¹ over one saddle at one site, by harmonic transition-state theory. Each takes its method's energies, and r²SCAN+rVV10's quantum vibrations of the atoms that the zero-point terms cover, with those under 50 cm⁻¹ raised to that. The spread is that of the methods with dispersion. It isn't the whole error, since tunnelling, other paths, anharmonic motion and the other atoms' entropy are left out. None is given where a barrier is too low for the theory, or from a molecule that the method binds by under 3kT. They haven't been checked against measurements, and aren't rates of growth or etching.", "tables": [{"of": "From the gas over the saddle. It's for a free site and an ideal gas at 1 Torr, and holds while adsorbed molecules mostly desorb again. None is given where they would mostly fill the site.", "rates": [{"celsius": 25, "log10_per_second": {"r²SCAN+rVV10": -15.9, "rev-vdW-DF2": -16.4, "RPBE": -27.7}, "spread_in_decades": 0.5}, {"celsius": 250, "log10_per_second": {"r²SCAN+rVV10": -8.2, "rev-vdW-DF2": -8.5, "RPBE": -14.9}, "spread_in_decades": 0.3}, {"celsius": 600, "log10_per_second": {"r²SCAN+rVV10": -3.9, "rev-vdW-DF2": -4.1, "RPBE": -7.9}, "spread_in_decades": 0.2}]}, {"of": "From the adsorbed complex over the saddle. The molecule can desorb instead, so this doesn't rank gases by how readily they react.", "rates": [{"celsius": 25, "log10_per_second": {"r²SCAN+rVV10": -14.9, "rev-vdW-DF2": -10.3, "RPBE": null}, "spread_in_decades": 4.6}, {"celsius": 250, "log10_per_second": {"r²SCAN+rVV10": -3.2, "rev-vdW-DF2": -0.6, "RPBE": null}, "spread_in_decades": 2.6}, {"celsius": 600, "log10_per_second": {"r²SCAN+rVV10": 3.1, "rev-vdW-DF2": 4.6, "RPBE": null}, "spread_in_decades": 1.5}]}, {"of": "Backwards from the path's end over the saddle.", "rates": [{"celsius": 25, "log10_per_second": {"r²SCAN+rVV10": -44.0, "rev-vdW-DF2": -35.1, "RPBE": -31.4}, "spread_in_decades": 8.9}, {"celsius": 250, "log10_per_second": {"r²SCAN+rVV10": -19.2, "rev-vdW-DF2": -14.1, "RPBE": -12.0}, "spread_in_decades": 5.1}, {"celsius": 600, "log10_per_second": {"r²SCAN+rVV10": -6.0, "rev-vdW-DF2": -3.0, "RPBE": -1.7}, "spread_in_decades": 3.0}]}]}, "notes": ["In rev-vdW-DF2 the atoms' moments differ much from r²SCAN+rVV10's in the path's end.", "In RPBE the atoms' moments differ much from r²SCAN+rVV10's in the path's end."], "states": {"about": "All of these are r²SCAN+rVV10's, unless a key names another method. An atom's number is its place in the cell, and a bonded neighbour is any atom within about 1.3 times the sum of the covalent radii, which at a saddle can be a mere contact. Energies count from the surface before the step, with any arriving gas far away. An imaginary wavenumber is from DFT's curvature along a direction that the optimiser's model gave, so its size is a lower limit. Stiff vibrations are the harmonic ones above 1300 cm⁻¹, of the atoms around the reacting bonds alone. Atoms' moments are Hirshfeld's. Where a molecule has no bound empty level, its LUMO is a state of its box. A d band's centre is taken from 10 eV below the Fermi level to 5 eV above. The dipole is the whole cell's, and is positive where its positive end is on top.", "in_order": [{"state": "the surface before the step", "is": "a minimum", "bonded_neighbours_Å": {"Ir79": "O67 1.92, O100 1.99, O101 1.99, O93 2.00, O91 2.00", "O107": "Ir88 1.96, Ir89 1.96"}, "bader_charges_e": {"Ir79": 1.64, "O107": -0.81}, "work_function_eV": 6.09, "d_band_centres_from_the_fermi_level_eV": {"Ir79": -2.06}, "dipole_e_Å": -0.02}, {"state": "the arriving gas", "is": "a molecule of CF₄", "lengths_Å": {"F110–C109": 1.32}, "bonded_neighbours_Å": {"C109": "F111 1.32, F110 1.32, F113 1.32, F112 1.32", "F110": "C109 1.32"}, "bader_charges_e": {"C109": 2.66, "F110": -0.66}, "homo_lumo_gap_eV": {"r²SCAN+rVV10": 10.81}}, {"state": "the adsorbed complex", "is": "a minimum off the path, the lowest that was found with the gas whole, which may lie at another site", "energy_eV": -0.62, "lengths_Å": {"F110–C109": 1.38, "F110–Ir79": 2.3, "F111–Ir80": 2.87}, "stiff_vibrations_per_cm": [1318], "bonded_neighbours_Å": {"Ir79": "O67 1.91, O101 1.99, O91 2.00, O100 2.00, O93 2.00, F110 2.30", "Ir80": "O68 1.92, O101 1.98, O102 1.99, O91 2.00, O92 2.00", "C109": "F112 1.30, F113 1.30, F111 1.33, F110 1.38", "F110": "C109 1.38, Ir79 2.30", "F111": "C109 1.33"}, "bader_charges_e": {"Ir79": 1.71, "Ir80": 1.65, "C109": 2.65, "F110": -0.64, "F111": -0.67, "sum over the atoms from the gas": 0.03}, "work_function_eV": 5.59, "dipole_e_Å": 0.31}, {"state": "the path's start", "is": "a minimum", "energy_eV": -0.56, "lengths_Å": {"F110–C109": 1.39, "Ir79–F110": 2.28, "O107–C109": 3.16}}, {"state": "the saddle", "is": "a saddle", "energy_eV": 1.01, "lengths_Å": {"F110–C109": 2.24, "Ir79–F110": 1.96, "O107–C109": 2.38}, "imaginary_wavenumber_per_cm": 176, "stiff_vibrations_per_cm": [1352, 1435], "bonded_neighbours_Å": {"Ir79": "O67 1.95, O100 1.99, O101 1.99, O91 2.00, O93 2.00, F110 1.96", "O107": "Ir89 1.98, Ir88 1.98", "C109": "F112 1.28, F113 1.28, F111 1.29", "F110": "Ir79 1.96"}, "bader_charges_e": {"Ir79": 1.88, "O107": -0.84, "C109": 2.38, "F110": -0.61, "sum over the atoms from the gas": -0.16}, "moments_muB": {"cell": 0.04, "Ir79": -0.07, "O107": -0.05, "C109": 0.23, "F110": -0.01}, "work_function_eV": 5.49, "dipole_e_Å": 0.37}, {"state": "the path's end", "is": "a minimum", "energy_eV": -2.41, "lengths_Å": {"F110–C109": 4.09, "Ir79–F110": 1.91, "O107–C109": 1.3}, "stiff_vibrations_per_cm": [1306, 1354], "bonded_neighbours_Å": {"Ir79": "F110 1.91, O67 1.97, O91 1.99, O93 1.99, O100 2.00, O101 2.00", "O107": "C109 1.30, Ir88 2.14, Ir89 2.14", "C109": "O107 1.30, F111 1.31, F112 1.31, F113 1.57", "F110": "Ir79 1.91"}, "bader_charges_e": {"Ir79": 1.93, "O107": -1.16, "C109": 2.48, "F110": -0.59, "sum over the atoms from the gas": 0.0}, "moments_muB": {"cell": -0.01, "Ir79": 0.21, "O107": 0.0, "C109": 0.0, "F110": 0.03}, "work_function_eV": 6.19, "dipole_e_Å": -0.1, "other_bonds_since_the_reactants": "Ir83–F113 formed"}]}, "structures": {"about": "Positions in Å of the reacting groups and the atoms that hold them, with the vacuum along +z. The minima and saddles are r²SCAN+rVV10's. The slab is periodic in its plane, so two bonded atoms may be printed a cell apart.", "the path's start": "O67 7.90 6.14 11.57; Ir79 7.80 6.00 13.48; Ir83 4.28 0.73 13.46; Ir88 4.72 4.24 13.55; Ir89 7.35 2.48 13.55; O91 9.79 6.12 13.58; O93 7.15 7.88 13.58; O100 5.80 5.87 13.51; O101 8.45 4.10 13.51; O107 6.05 3.37 14.71; C109 7.37 5.35 16.80; F110 7.88 6.11 15.75; F111 7.76 5.94 17.90; F112 6.07 5.36 16.70; F113 7.87 4.15 16.70", "the saddle": "O67 7.89 6.12 11.56; Ir79 7.78 5.96 13.50; Ir83 4.28 0.71 13.47; Ir88 4.71 4.24 13.54; Ir89 7.36 2.47 13.54; O91 9.77 6.10 13.58; O93 7.14 7.85 13.58; O100 5.79 5.86 13.46; O101 8.44 4.09 13.47; O107 6.08 3.41 14.71; C109 6.67 4.29 16.84; F110 7.64 5.76 15.45; F111 7.27 5.12 17.63; F112 5.40 4.40 16.88; F113 7.20 3.12 16.89", "the path's end": "O67 7.88 6.12 11.58; Ir79 7.84 6.06 13.54; Ir83 4.36 0.84 13.49; Ir88 4.71 4.34 13.54; Ir89 7.45 2.50 13.54; O91 9.82 6.20 13.55; O93 7.21 7.94 13.55; O100 5.85 5.93 13.55; O101 8.49 4.17 13.55; O107 5.97 3.25 14.89; C109 5.54 2.61 15.94; F110 7.80 5.99 15.45; F111 6.48 2.06 16.66; F112 4.67 3.26 16.66; F113 4.69 1.34 15.57"}, "notes_on_the_results": {"doubts": ["This thin slab shears by about 0.2 Å across its rows, which a thick one may not.", "The single point of the saddle has a force of 0.36 eV/Å, where the run that made its structure had 0.03. That run had no spin, and the single point has moments."]}, "run_times": ["search for the step's paths with the learned potential PET-MAD and D3(BJ) (113 atoms): 2,749 s on 16 vCPUs (AMD EPYC).", "starts for a second search with the learned potential PET-MAD and D3(BJ) (113 atoms): 496 s on 8 vCPUs (AMD EPYC).", "searches for saddles and their ends with a learned potential, and not DFT (113 atoms): 172 s on one shared H100.", "r²SCAN+rVV10 relaxation, with the learned potential PET-MAD choosing the steps, 7 runs (108 to 113 atoms): 142 to 1,227 s each on 16 vCPUs (AMD EPYC, AMD EPYC 9755, Intel Xeon).", "r²SCAN+rVV10 single point, with a search for lower electronic states, 10 runs (108 to 113 atoms): 962 to 6,658 s each on 16 vCPUs (AMD EPYC, AMD EPYC 9755, Intel Xeon, Intel Xeon 6975P-C, Intel Xeon Platinum 8488C).", "r²SCAN+rVV10 relaxation of a molecule in the DFT code, with the learned potential PET-MAD choosing the steps (5 atoms): 15 s on 8 vCPUs (AMD EPYC).", "r²SCAN+rVV10 single point of a molecule in the DFT code, with a search for lower electronic states (5 atoms): 16 s on 8 vCPUs (AMD EPYC).", "r²SCAN+rVV10 search for saddles and their ends in the DFT code, with the learned potential PET-MAD choosing the steps (113 atoms): 3,485 s on 16 vCPUs (AMD EPYC).", "rev-vdW-DF2 single point, with a search for lower electronic states (113 atoms): 364 s on 32 vCPUs (AMD EPYC 9755).", "RPBE single point, with a search for lower electronic states (113 atoms): 363 s on 32 vCPUs (AMD EPYC 9755).", "rev-vdW-DF2 single point of a molecule in the DFT code, with a search for lower electronic states (5 atoms): 10 s on 8 vCPUs (AMD EPYC).", "RPBE single point of a molecule in the DFT code, with a search for lower electronic states (5 atoms): 5 s on 8 vCPUs (AMD EPYC).", "rev-vdW-DF2 single point, with a search for lower electronic states (108 atoms): 383 s on 16 vCPUs (AMD EPYC).", "RPBE single point, with a search for lower electronic states (108 atoms): 1,458 s on 16 vCPUs (Intel Xeon).", "rev-vdW-DF2 single points on 3 structures in the DFT code, with a search for lower electronic states (113 atoms): 699 s on 32 vCPUs (AMD EPYC).", "RPBE single points on 3 structures in the DFT code, with a search for lower electronic states (113 atoms): 1,080 s on 32 vCPUs (AMD EPYC 9755).", "r²SCAN+rVV10 force constants by finite differences in the DFT code, 4 runs (108 to 113 atoms): 3,270 to 7,552 s each on 16 vCPUs (AMD EPYC, Intel Xeon).", "r²SCAN+rVV10 force constants by finite differences in the DFT code (5 atoms): 65 s on 8 vCPUs (AMD EPYC)."]}